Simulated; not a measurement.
{"material": "amorphous Al₆₂Hf₂₆Ba₁₂ oxide", "family": "amorphous high-κ oxides", "design": {"base": "Al", "second": "Ba", "second_percent": 12, "third": "Hf", "third_percent": 26, "fourth": null, "fourth_percent": 0, "nitrogen": 0}, "nominal_atomic_percent": {"Al": 24.12, "Ba": 4.67, "Hf": 10.12, "O": 61.09}, "method": "One cell of this glass, which learned potentials quenched from the melt and DFT then relaxed. One cell's values scatter about the glass's. Springs kept the hot anions from pairing. So fast a quench leaves more disorder than a real glass has, and the composition may really crystallise or unmix. VASP then calculated the cells in r²SCAN+rVV10 at one k-point, without spin. A cell counts as relaxed if no force is over 0.15 eV/Å. A learned potential proposes how the ions follow a strain or a field, and directions in which it slides are pinned. That can leave one cell's modulus a fifth too high. The moduli are Voigt's averages, an upper bound. Neighbours are counted within 1.32 times the cation's usual distance to its three nearest anions, and their means are over the cations. The mean bond length averages each kind of bond's median. The formation energy is from the elements' crystals and molecules, whose runs had their own cutoff and k-meshes, with no correction. The electrons' responses are plain r²SCAN's. The spectrum is of independent electrons on a finer mesh, with the empty bands raised by HSE06's shift. Tauc's line is fitted where α is 30,000 to 200,000 per cm, and no gap is given where it ends well below the cells' lowest transitions. The index is at 633 nm, from ε∞ in a finite field, with that spectrum's dispersion.", "check_against_measurements": {"summary": "Against measurements on dense films and bulk glasses of oxides and oxynitrides, this method's mean error, and its root-mean-square error in a change, were: density 1% low and 5% (45 cases); Young's modulus 18% low and 21% (29 cases); index 1% high and 3% (34 cases); dielectric constant κ 3% low and 37% (76 cases); Tauc gap 13% low and 23% (31 cases, and 1 with no value). Over amorphous materials of all sorts, they were 1% high and 2% for 50 bond lengths, and 1% high and 13% for 53 coordination numbers. No formation energy or thermal conductivity was compared.", "properties": {"density": {"bar": "met", "least_change_taken_as_resolved": "12%"}, "Young's modulus": {"bar": "missed, with an error in a change of 21% (23% among films), against a bar of 11% and 64% for predicting no change", "least_change_taken_as_resolved": "26%"}, "refractive index": {"bar": "missed, with an error in a change of 4.1% among films, against a bar of 3.5% and 19% for predicting no change", "least_change_taken_as_resolved": "7%"}, "dielectric constant κ": {"bar": "missed, with an error in a change of 37% (45% among films), against a bar of 15% and 90% for predicting no change", "least_change_taken_as_resolved": "57%"}, "Tauc gap": {"bar": "missed, with an error in a change of 23%, against a bar of 9% and 39% for predicting no change", "least_change_taken_as_resolved": "26%"}, "mean bond length": {"bar": "missed, with an error in a change of 2.7% among films, against a bar of 2% and 22% for predicting no change", "least_change_taken_as_resolved": "4%"}, "mean coordination number": {"bar": "missed, with an error in a change of 13% (15% among films), against a bar of 10% and 69% for predicting no change", "least_change_taken_as_resolved": "17%"}}}, "atoms_in_the_cell": {"Al": 24, "Ba": 4, "Hf": 10, "O": 60}, "density_g_per_cm3": 5.401, "youngs_modulus_gpa": 114.559, "mean_coordination": 5.342, "mean_bond_length_angstrom": 2.053, "formation_energy_ev_per_atom": -3.378, "bulk_modulus_gpa": 68.683, "shear_modulus_gpa": 46.873, "failures": [], "structure_from_the_learned_potential": {"cubic_cell_side_angstrom": 10.659, "positions_angstrom": {"Al": [[4.071, 8.202, 6.033], [8.762, 9.401, 2.318], [4.009, 9.482, 0.125], [7.248, 1.666, 8.324], [6.724, 6.475, 6.509], [8.144, 5.813, 9.403], [0.628, 6.207, 9.654], [1.843, 5.647, 1.494], [1.151, 10.087, 1.705], [1.539, 10.234, 9.12], [3.922, 9.54, 3.13], [3.972, 1.401, 4.026], [6.149, 7.631, 1.163], [10.238, 1.635, 2.07], [0.895, 8.267, 6.928], [6.249, 0.025, 1.825], [4.23, 6.924, 3.036], [2.561, 2.297, 1.484], [9.983, 4.619, 3.437], [6.903, 5.243, 3.588], [1.49, 9.891, 4.875], [8.371, 3.885, 6.516], [8.882, 8.061, 4.977], [9.889, 3.367, 9.966]], "Ba": [[7.107, 9.0, 8.665], [7.253, 0.787, 5.016], [4.382, 6.016, 9.433], [4.545, 4.037, 6.153]], "Hf": [[0.79, 5.193, 6.783], [1.98, 2.914, 8.675], [4.014, 0.393, 7.306], [8.871, 6.437, 1.463], [4.584, 4.196, 2.193], [10.331, 1.035, 7.263], [0.931, 2.569, 4.839], [0.776, 7.161, 3.859], [7.492, 3.035, 1.157], [4.943, 1.894, 10.017]], "O": [[0.293, 9.685, 7.915], [8.425, 0.518, 7.704], [6.961, 6.049, 8.181], [9.974, 10.611, 2.12], [1.966, 6.532, 0.025], [7.047, 3.042, 7.296], [2.423, 9.127, 6.356], [7.266, 9.284, 1.339], [4.0, 2.498, 8.277], [8.287, 9.357, 3.99], [7.118, 6.751, 2.593], [4.669, 6.03, 1.381], [5.173, 8.233, 10.345], [8.458, 4.636, 2.529], [9.493, 6.521, 4.18], [5.12, 0.221, 0.46], [9.641, 6.543, 10.113], [9.791, 8.027, 1.977], [9.551, 2.582, 0.825], [0.181, 5.575, 2.158], [9.319, 2.457, 5.958], [5.477, 3.579, 0.417], [0.553, 0.634, 5.392], [10.189, 2.817, 3.361], [7.083, 1.949, 10.053], [10.514, 2.095, 8.948], [3.292, 9.891, 9.198], [7.755, 7.837, 6.257], [7.304, 6.705, 0.092], [5.041, 9.467, 6.741], [1.93, 0.94, 7.934], [2.91, 0.014, 4.164], [1.32, 1.305, 2.112], [5.269, 0.097, 3.319], [0.472, 4.611, 4.797], [0.653, 4.38, 9.692], [7.296, 5.062, 5.402], [6.368, 3.614, 2.916], [1.174, 9.057, 3.313], [0.86, 10.062, 10.654], [4.951, 8.368, 2.233], [2.508, 4.736, 7.843], [8.368, 4.249, 10.153], [4.685, 1.426, 5.69], [2.852, 2.129, 10.442], [3.863, 8.153, 4.321], [4.073, 2.138, 2.347], [0.778, 6.906, 8.059], [7.432, 1.298, 2.1], [1.549, 6.756, 5.685], [4.95, 6.744, 6.551], [2.532, 4.058, 1.615], [9.507, 4.934, 7.381], [2.474, 6.507, 2.88], [1.038, 3.029, 6.797], [5.014, 5.492, 3.83], [5.715, 0.712, 8.4], [2.96, 9.733, 1.564], [2.829, 2.806, 4.449], [10.561, 8.599, 5.458]]}}, "structure_relaxed_by_dft": {"cubic_cell_side_angstrom": 10.662, "positions_angstrom": {"Al": [[4.073, 8.213, 6.04], [8.77, 9.4, 2.318], [4.003, 9.492, 0.118], [7.243, 1.664, 8.324], [6.726, 6.48, 6.517], [8.14, 5.81, 9.412], [0.63, 6.212, 9.657], [1.847, 5.651, 1.5], [1.154, 10.082, 1.695], [1.53, 10.231, 9.107], [3.921, 9.539, 3.136], [3.976, 1.401, 4.028], [6.142, 7.622, 1.167], [10.24, 1.63, 2.07], [0.897, 8.257, 6.913], [6.253, 0.011, 1.826], [4.231, 6.924, 3.047], [2.562, 2.302, 1.486], [9.986, 4.625, 3.448], [6.906, 5.243, 3.593], [1.485, 9.899, 4.874], [8.373, 3.891, 6.519], [8.884, 8.061, 4.98], [9.891, 3.367, 9.972]], "Ba": [[7.112, 9.016, 8.692], [7.256, 0.786, 5.017], [4.415, 5.988, 9.437], [4.545, 4.037, 6.163]], "Hf": [[0.787, 5.198, 6.789], [1.978, 2.921, 8.674], [4.006, 0.398, 7.305], [8.872, 6.429, 1.468], [4.585, 4.193, 2.2], [10.333, 1.043, 7.257], [0.93, 2.58, 4.84], [0.764, 7.172, 3.84], [7.492, 3.029, 1.158], [4.939, 1.89, 10.014]], "O": [[0.294, 9.685, 7.894], [8.421, 0.525, 7.69], [6.96, 6.046, 8.186], [9.982, 10.608, 2.119], [1.968, 6.533, 0.028], [7.049, 3.047, 7.298], [2.427, 9.134, 6.358], [7.273, 9.274, 1.34], [3.991, 2.486, 8.27], [8.287, 9.353, 3.988], [7.12, 6.739, 2.585], [4.666, 6.035, 1.389], [5.158, 8.231, 10.355], [8.467, 4.633, 2.528], [9.487, 6.51, 4.187], [5.125, 0.219, 0.463], [9.642, 6.533, 10.124], [9.802, 8.019, 2.001], [9.551, 2.573, 0.821], [0.185, 5.582, 2.168], [9.335, 2.478, 5.953], [5.474, 3.575, 0.425], [0.555, 0.646, 5.39], [10.204, 2.826, 3.348], [7.078, 1.955, 10.051], [10.515, 2.099, 8.949], [3.298, 9.932, 9.196], [7.767, 7.835, 6.269], [7.298, 6.703, 0.092], [5.048, 9.478, 6.747], [1.91, 0.946, 7.933], [2.909, 0.016, 4.164], [1.322, 1.296, 2.094], [5.267, 0.098, 3.316], [0.474, 4.619, 4.803], [0.651, 4.382, 9.688], [7.297, 5.063, 5.411], [6.377, 3.617, 2.92], [1.184, 9.067, 3.304], [0.862, 10.03, 10.645], [4.967, 8.368, 2.256], [2.516, 4.741, 7.847], [8.367, 4.246, 10.159], [4.694, 1.433, 5.688], [2.855, 2.146, 10.445], [3.858, 8.154, 4.329], [4.073, 2.141, 2.351], [0.773, 6.909, 8.061], [7.437, 1.286, 2.093], [1.525, 6.772, 5.69], [4.956, 6.754, 6.555], [2.531, 4.061, 1.627], [9.508, 4.938, 7.383], [2.474, 6.512, 2.89], [1.048, 3.039, 6.798], [5.022, 5.492, 3.836], [5.714, 0.716, 8.402], [2.968, 9.73, 1.563], [2.832, 2.81, 4.448], [10.566, 8.611, 5.438]]}}, "run_times": ["melt and quench on the learned potential PET-MAD-S 1.6 (with VASP's single points, to correct its pressure), 6 runs (98 to 100 atoms): 2,876 to 5,854 s each on 4 vCPUs (AMD EPYC, Intel Xeon).", "r²SCAN+rVV10 relaxation in VASP, 6 runs (98 to 100 atoms): 191 to 1,172 s each on 16 vCPUs (AMD EPYC, Intel Xeon).", "r²SCAN response to a field in VASP, 4 runs (98 to 100 atoms): 1,277 to 1,869 s each on 16 vCPUs (AMD EPYC).", "r²SCAN+rVV10 force constants in VASP, 4 runs (98 to 100 atoms): 543 to 624 s each on 16 vCPUs (AMD EPYC).", "r²SCAN+rVV10 elastic constants in VASP, 6 runs (98 to 100 atoms): 809 to 1,422 s each on 16 vCPUs (AMD EPYC, Intel Xeon).", "HSE06 levels in VASP, 4 runs (98 to 100 atoms): 201 to 310 s each on 16 vCPUs (AMD EPYC).", "r²SCAN optical spectrum in VASP, 4 runs (98 to 100 atoms): 279 to 937 s each on 16 vCPUs (AMD EPYC)."]}